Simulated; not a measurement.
{"formula": "Ca2Fe2O5", "space_group": "Pbam", "property": "Bader charges", "method": {"name": "r²SCAN+U (U = 2.5 eV on Fe), with Bader's analysis of the density", "program": "our DFT code", "known_error": "In our tests on over 100 crystals, our DFT code's and VASP's mean charges of an element differed by 0.01 e in the median, and by about 0.3 e at most, in perchlorates, where our DFT code's match a calculation with all the electrons."}, "notes": ["Sites are numbered by element in the order of the structure's list, and are given only where an element's atoms differ by 0.05 e or more.", "A Bader charge is not an oxidation state: in a salt it's usually smaller, and in an alloy it also counts how the atoms share the space.", "Our own script averages the atoms' charges, and gives any maximum of the density on a bond between two like atoms of a non-metal or metalloid to those atoms.", "The remaining notes are on the crystal's structure and ground state.", "In our tests on oxides, the gap in r²SCAN with a U missed measured ones by 0.5 eV on average, and was about as often too wide as too narrow.", "r²SCAN+U can choose the wrong magnetic order, or give one to a crystal that really has none."], "values": {"mean_charges_e": {"Ca": 1.6, "Fe": 1.8, "O": -1.36}, "charges_of_unlike_sites_e": {"O1": -1.37, "O2": -1.39, "O3": -1.33}, "mean_basin_volumes_Å3": {"Ca": 11.6, "Fe": 8.5, "O": 13.4}}, "structure": {"cell": {"a": 5.365, "b": 10.072, "c": 3.967}, "sites": [["Ca", "4g", 0.2233, 0.1167, 0], ["Fe", "4h", 0.2469, 0.3614, 0.5], ["O", "2b", 0, 0, 0.5], ["O", "4g", 0.2208, 0.3832, 0], ["O", "4h", 0.0982, 0.6939, 0.5]], "relaxed_in": "r²SCAN+U (U = 2.5 eV on Fe)", "starting_structure": "a calculated one from the Alexandria database"}, "ground_state": {"method": "r²SCAN+U", "program": "our DFT code", "energy_above_hull_meV_per_atom": 40, "magnetic_order": "antiferromagnetic"}, "notes_on_the_results": {"notes": ["The remaining notes are on the crystal's structure and ground state.", "The crystal lies 40 meV per atom above another structure of this formula, a measured one (COD 7229416) in space group Pnma."]}, "run_times": {"this_property": ["Our DFT code, r²SCAN+U single point with Bader charges (36 atoms, 96 k-points, spin-polarised): 46 s on 16 vCPUs (AMD EPYC)."]}}